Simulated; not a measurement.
{"formula": "Li3Y3HfS8", "space_group": "R-3m", "property": "lattice thermal conductivity", "of": {"temperature_K": 300}, "method": {"name": "the phonons' Boltzmann equation with three-phonon, four-phonon and isotope scattering, and wave-like tunnelling between branches, on forces from r²SCAN", "program": "The DFT code, phono3py 4.13 and FourPhonon 1.3, with our own scripts for the force constants", "known_error": "In our tests near 300 K, some in PBEsol, crystals that were too anharmonic for this method or had imaginary modes came out at 0.3 to 4 times the measured value."}, "notes": ["The crystal is taken as perfectly ordered, and any mixing of its elements on one kind of site, as in a solid solution, would usually lower the conductivity, and greatly if their masses differ widely.", "An element's sites are numbered in the order in which the structure lists them.", "Wavevectors q are in the reciprocal axes of the conventional cell.", "The values leave out spin–orbit coupling.", "The remaining notes are on the crystal's structure and ground state.", "The gap in r²SCAN is typically 20 to 30% too narrow, by our tests."], "caution": "Some of these results are doubtful; see the notes after them.", "values": {"conductivity_W_per_m_K": null}, "structure": {"cell": {"a": 7.749, "c": 18.444}, "sites": [["Li", "9d", 0.5, 0, 0.5], ["Y", "9e", 0.5, 0, 0], ["Hf", "3a", 0, 0, 0], ["S", "6c", 0, 0, 0.25], ["S", "18h", 0.1566, 0.8434, 0.0798]], "relaxed_in": "r²SCAN", "starting_structure": "a calculated one from the Alexandria database"}, "ground_state": {"method": "r²SCAN", "program": "dft", "energy_above_hull_meV_per_atom": 0, "magnetic_order": "none"}, "notes_on_the_results": {"notes": ["The conductivity isn't settled, since at 300 K the calculated widths of its phonons are on average 8.8% of their frequencies, and we trust this perturbation theory only up to 8%. Without four-phonon scattering, whose calculated rates are unsure once they are so high, the mean width would be 3.5%. The fitted force constants give no imaginary phonon.", "The solution itself came to 1.51 W/(m K), as a mean over directions. That and the figures below may be far off, and count as no values. In our tests, crystals that were too anharmonic mostly came out at 0.4 to 0.9 times their measured conductivities, but CuI at 4 times. The force constants were fitted to the forces in 84 randomly displaced supercells, with Born charges found by perturbation theory with r²SCAN.", "By direction, the solution came to 1.83 W/(m K) in the plane of a and b, and 0.87 along c.", "The heat capacity is 1.78 MJ/(m³ K). In displacements as large as classical thermal motion's, the cubic forces are 18% of the harmonic ones. The strongest bonds set that figure, which says little of a loosely held atom. Over all the modes, most of which carry little heat, the phonons' widths are on average 8.8% of their frequencies, and would be 3.5% without four-phonon scattering. Four-phonon collisions make 16% of the scattering of those that carry the heat.", "Half of the heat is carried by phonons below 46 cm⁻¹, and nine tenths below 132, in a spectrum that reaches 352. Half is carried by free paths of over 15 nm, in modes that hold 0.67% of the heat capacity. Half is carried by phonons that are faster than 2.6 km/s, and half by those that live longer than 4.7 ps. These medians follow whichever modes still carry the heat, so more scattering can raise them. Those figures are of the mean over directions. In the worst one, half of the heat is carried by modes that hold 0.15% of the heat capacity, and the carriers' velocities have a median component that way of 1.8 km/s, and their lifetimes a median of 7.4 ps. In the best, those are 0.44%, 2.2 km/s and 3.9 ps.", "By frequency, in steps of 50 cm⁻¹ from zero, the shares of the heat are 54, 27, 10, 1, 2 and 4%, with 2% above 300. By branch, counted from the lowest at each wavevector, the first 6 carry 13, 30, 30, 3, 1 and 3%, and the other 39 together 20%.", "These are the 8 modes with the largest shares of the heat on this mesh of 441 wavevectors, each with its number of equivalent wavevectors, its frequency, speed and lifetime, and their joint share: branch 3 at q = (1/7, 0, 0), ×6, 40 cm⁻¹, 5.4 km/s, 15 ps, 11.8%; branch 2 at q = (0, 1/7, 1/3), ×6, 28 cm⁻¹, 3.0 km/s, 24 ps, 4.9%; branch 2 at q = (1/7, 0, 0), ×6, 24 cm⁻¹, 3.3 km/s, 17 ps, 4.8%; branch 3 at q = (0, 0, 1/3), ×2, 24 cm⁻¹, 3.9 km/s, 32 ps, 3.9%; branch 3 at q = (1/7, 0, 1/3), ×6, 44 cm⁻¹, 4.9 km/s, 6.6 ps, 3.4%; branch 1 at q = (0, 1/7, 1/3), ×6, 26 cm⁻¹, 2.7 km/s, 18 ps, 2.9%; branch 2 at q = (1/7, 1/7, 0), ×6, 41 cm⁻¹, 3.1 km/s, 13 ps, 2.4%; branch 3 at q = (1/7, 1/7, 1/3), ×12, 66 cm⁻¹, 3.9 km/s, 3.9 ps, 2.1%. The modes nearest Γ also stand for the longer waves that the mesh misses, so their shares, and those of the lowest frequencies, depend on the mesh. The four-phonon rates are sampled at random, so the lifetime and share of a mode that is scattered mostly that way can be far off.", "It would be 19% higher without four-phonon scattering, the same with one isotope of each element, and the same by relaxation times, which treat every collision as resisting the flow. Tunnelling between modes gives 18% of it, or 0.27 W/(m K), which is left out of the shares of the heat above. Our own correction for the longest sound waves, which phono3py's mesh samples poorly, gives 13% of the conductivity. In grains of 100 nm, whose walls scatter every phonon, it is 1.24 W/(m K), or 82% as much. That includes 0.27 W/(m K) of tunnelling, which was calculated again with the walls' scattering added to the modes' widths. Of the heat in those grains, tunnelling aside, half is carried below 59 cm⁻¹ and nine tenths below 196, and the lowest three branches carry 66%. With tunnelling, the conductivity within such a grain is 1.51 W/(m K) along a, 1.51 along b and 0.70 along c. Tunnelling isn't calculated again for the mean values without four-phonon scattering and with one isotope of each element, but is held at 0.27 W/(m K).", "By the fitted force constants, the lowest optical mode at Γ is 68 cm⁻¹, moving the atoms mostly along c, with 60% of its kinetic energy on Hf, 28% on Y and 10% on S; and the lowest mode of the waves that double the cell, at q = (0, 0, 3/2), is 37 cm⁻¹, moving the atoms mostly perpendicular to c, with 37% of its kinetic energy on Y, 33% on Hf and 29% on S (23% on S2). Under 40 cm⁻¹ the fit can be off by tens of cm⁻¹, and can hide a weak instability. A mode can be low because its atoms are heavy, so these shares needn't show which atom is held most loosely.", "At 300 K its phonons are strongly damped. Heat then also shifts their frequencies, which is left out, and can change the value by a third or more.", "A separate calculation of its harmonic spectrum, by frozen waves, found no imaginary mode at its own wavevectors."]}, "run_times": {"this_property": ["Drawing of randomly displaced supercells: 1 s on 4 vCPUs (AMD EPYC).", "r²SCAN single point, 88 runs: from 5 s (45 atoms, 9 k-points) to 70 s (75 atoms, 18 k-points) on 16 vCPUs, summing to 29 min.", "r²SCAN DFPT permittivity and Born charges with their ground state (15 atoms, 4×4×4 k-mesh, further k-points of its own for the field's response): 24 s on 16 vCPUs (Intel Xeon).", "phono3py and FourPhonon, phonon Boltzmann transport with three-phonon scattering and randomly sampled four-phonon processes, after a fit of force constants to given forces (15 atoms, 441 three-phonon q-points): 2.9 min on 16 vCPUs (AMD EPYC).", "Together these used 8.5 vCPU-hours."]}}